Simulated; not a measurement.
{"formula": "Zr3Fe8Zn", "space_group": "R3m", "property": "magnetic moments under pressure", "method": {"name": "r²SCAN, from cells of slightly less and more volume with the shape and atoms relaxed, at 0 K", "program": "dft", "known_error": "In our tests of r²SCAN on three strongly magnetic metals, the net moment's fall with pressure was within 12% of the measured one in two of them, but three times too small in YFe₂, and in 29 crystals whose d ln m/d ln V was 1 or more, another meta-GGA found no magnetic order in half, and typically differed by a factor of two in the rest."}, "notes": ["The remaining notes are on the crystal's structure and ground state.", "r²SCAN puts the magnetic metals Cr, Fe and Co too low in energy beside many of their compounds, so one that has been made can seem unstable, most of all where that element is among its competing phases.", "r²SCAN can give a metal moments that are too large, or that the real one lacks, and can choose the wrong order."], "structure": {"cell": {"a": 4.952, "c": 24.254}, "sites": [["Zr", "3a", 0, 0, 0], ["Zr", "3a", 0, 0, 0.1281], ["Zr", "3a", 0, 0, 0.5082], ["Fe", "3a", 0, 0, 0.3154], ["Fe", "3a", 0, 0, 0.8153], ["Fe", "9b", 0.1664, 0.8336, 0.3983], ["Fe", "9b", 0.1673, 0.8327, 0.8995], ["Zn", "3a", 0, 0, 0.6302]], "relaxed_in": "r²SCAN", "starting_structure": "a calculated one from the Open Quantum Materials Database"}, "values": {"log_moment_slope_with_log_volume": 1.14, "hydrostatic_bulk_modulus_GPa": 131}, "ground_state": {"method": "r²SCAN", "program": "dft", "energy_above_hull_meV_per_atom": 47, "magnetic_order": "ferrimagnetic"}, "notes_on_the_results": {"notes": ["With 2% less and more volume (steps of 0.02 in ln V), and the shape and atoms relaxed, in the same magnetic order, the pressure changes by +2.73 and −2.52 GPa, which is a bulk modulus of 131 GPa. Each 1% of volume changes a by 0.33% and c by 0.33%.", "The integral of the spin density's size, which is 2.05 μB per atom, changes by −2.35% when squeezed and by +2.22% when stretched, so d ln m/d ln V is 1.14. The net moment changes by −0.299 and +0.290 μB per formula unit."]}, "run_times": {"this_property": ["r²SCAN relaxation in a fixed cell, 5 runs (12 atoms, 500 k-points, spin-polarised): from 17 s (2 steps) to 1.7 min (4 steps) on 16 vCPUs, summing to 4.9 min."]}}